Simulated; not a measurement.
{"formula": "Hf3Pd4Sb4", "space_group": "I-42m", "property": "large polarons", "method": {"name": "r²SCAN, by Fröhlich's model and Feynman's solution of it, from the band masses, the Born charges and the vibrations at Γ", "program": "dft", "known_error": "In our tests on six simple semiconductors and halides, the electrons' coupling lay within 20% of the value that follows from measurements in five (listed by Devreese, arXiv:cond-mat/0004497) and was half of it in CuCl (whose measured phonon we took from memory), and holes, edges of d or f bands and compounds of Pb, Bi or Po weren't tested."}, "notes": ["Spin–orbit coupling is left out. Where an edge is made of the levels of Hf or Sb, other than s levels, it can change that carrier's mass severalfold, and the other values change with the mass.", "Masses are in electron masses, at the polar phonons' energy from each band edge, and α is the Fröhlich coupling. The model leaves out short-range forces, which can trap a carrier whatever its α.", "Here k is in the reciprocal vectors of the cell that is given."], "caution": "Some of these results are doubtful; see the notes after them.", "structure": {"cell": {"a": 6.326, "c": 12.442}, "sites": [["Hf", "2a", 0, 0, 0], ["Hf", "4d", 0, 0.5, 0.25], ["Pd", "8i", 0.2393, 0.2393, 0.1292], ["Sb", "4c", 0, 0.5, 0], ["Sb", "4e", 0, 0, 0.2608]], "relaxed_in": "r²SCAN", "starting_structure": "a calculated one from the Open Quantum Materials Database"}, "values": {"electron_frohlich_coupling": 0.127, "electron_polaron_binding_meV": 2.9, "electron_polaron_mass_m_e": 0.33, "hole_frohlich_coupling": 0.148, "hole_polaron_binding_meV": 3.4, "hole_polaron_mass_m_e": 0.41, "mean_longitudinal_polar_phonon_meV": 23}, "ground_state": {"method": "r²SCAN", "program": "dft", "energy_above_hull_meV_per_atom": 0, "magnetic_order": "none"}, "notes_on_the_results": {"notes": ["ε∞ is 16.70 and ε₀ is 19.6, and 1/ε∞ − 1/ε₀, as a mean over directions, is 0.00880. The longitudinal polar modes that screen most lie between 16 and 25 meV.", "Electrons, at the zone-boundary point k = (0, 0, 1): the conductivity mass is 0.32, and α uses ⟨√m⟩² = 0.35. Summed over the polar modes, α is 0.13, and with a mean phonon of 23 meV the length √(ħ/2mω) is 22.0 Å. The polaron is bound by 2.9 meV, and its mass is 0.33. With the band's anisotropy, the coupling is taken to add to the polaron's mass as α = 0.14 would in a round band. By direction and band, the masses run from about 0.24 to 0.83 or more, so one mass stands for them only roughly.", "Holes, at Γ: the conductivity mass is 0.40, and α uses ⟨√m⟩² = 0.47, over 2 bands. Summed over the polar modes, α is 0.15, and with a mean phonon of 23 meV the length √(ħ/2mω) is 19.0 Å. The polaron is bound by 3.4 meV, and its mass is 0.41. By direction and band, the masses run from about 0.20 to 2.5 or more, so one mass stands for them only roughly. Another valley at the zone-boundary point k = (0.5, 0.5, 0), 0.10 eV further from the gap, is left out.", "With so narrow a calculated gap, ε∞ and a light band's mass can be far off, and the polarons' values with them.", "The remaining notes are on the crystal's structure and ground state.", "Without spin–orbit coupling, a narrow gap in r²SCAN of a compound of Sb, Te, Hg or Tl can be too wide as well as too narrow."]}, "run_times": {"this_property": ["r²SCAN DFPT Γ-point phonons, permittivity and Born charges with their ground state (11 atoms, 5×5×5 k-mesh, further k-points of its own for the field's response): 92 s on 16 vCPUs (AMD EPYC).", "r²SCAN single point with band energies, 5 runs (11 atoms, 5×5×5 k-mesh): from 13 s (bands at 5 k-points) to 41 s (bands at 49 k-points) on 4 vCPUs (Intel Xeon), summing to 2.1 min.", "Together these used 33 vCPU-minutes."]}}